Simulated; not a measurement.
{"series": "Competing phases: rutile TiO₂ with 2 In for Ti and 1 M for Ti in 16 formula units, in the lowest arrangement found, stress-free", "what_changes": "M", "about": "These values are gathered from the members' own records, and the series may have further members that aren't given here. A pair of members is compared in the methods that have both. The methods disagree on it if two put it in opposite orders, each by more than any stated margin, and it's otherwise too close to tell if one is within that margin. Signs are counted likewise. A percentage is null where the mean size is within the margin. Agreement between methods doesn't show that they're right.", "quantities": [{"quantity": "the anatase phase's energy over the rutile one's, in meV per formula unit", "methods_and_checks": ["DFT in VASP at 0 K, in small ordered cells, from structures that the learned potential PET-MAD proposed. Each functional has its own relaxations, but for HSE06, which is on the r²SCAN+rVV10 structures. Of the checks against measurements that bear on such cells, r²SCAN+rVV10 passed none and missed 1, as the members' records say. A doped cell is one arrangement in one shape of cell, either of which can decide the sign of a change. Every method here puts undoped anatase, brookite and α-PbO₂-type TiO₂ below rutile, though all three are measured to lie above it."], "members": [{"member": "Mo", "note": "As the cell repeats, its added In and Mo atoms form endless rows of sites under 4.7 Å apart. ", "r²SCAN+rVV10": 28.6, "PBEsol": -30.2, "LDA": -2.0, "HSE06": -63.2}, {"member": "W", "note": "As the cell repeats, its added In and W atoms form endless rows of sites under 4.7 Å apart. ", "r²SCAN+rVV10": 33.7, "PBEsol": -26.4, "LDA": 3.0, "HSE06": -58.9}], "agreement": {"margin": 1.5, "all methods": {"on_each_member's_sign": {"agree": 0, "disagree": 2}, "on_each_pair's_order": {"agree": 1, "disagree": 0}}, "PBEsol against r²SCAN+rVV10": {"on_each_member's_sign": {"agree": 0, "disagree": 2}, "on_each_pair's_order": {"agree": 1, "disagree": 0}, "mean_difference": -59.5, "mean_absolute_difference_as_percent_of_the_mean_size": 190.9, "mean_absolute_difference_in_changes_between_members_as_percent_of_their_mean_size": 25.5}, "LDA against r²SCAN+rVV10": {"on_each_member's_sign": {"agree": 1, "disagree": 1}, "on_each_pair's_order": {"agree": 1, "disagree": 0}, "mean_difference": -30.7, "mean_absolute_difference_as_percent_of_the_mean_size": 98.4, "mean_absolute_difference_in_changes_between_members_as_percent_of_their_mean_size": 2.0}, "HSE06 against r²SCAN+rVV10": {"on_each_member's_sign": {"agree": 0, "disagree": 2}, "on_each_pair's_order": {"agree": 1, "disagree": 0}, "mean_difference": -92.2, "mean_absolute_difference_as_percent_of_the_mean_size": 296.0, "mean_absolute_difference_in_changes_between_members_as_percent_of_their_mean_size": 15.7}}}, {"quantity": "the α-PbO₂-type phase's energy over the rutile one's, in meV per formula unit", "methods_and_checks": ["DFT in VASP at 0 K, in small ordered cells, from structures that the learned potential PET-MAD proposed. Each functional has its own relaxations, but for HSE06, which is on the r²SCAN+rVV10 structures. Of the checks against measurements that bear on such cells, r²SCAN+rVV10 passed none and missed 1, as the members' records say. A doped cell is one arrangement in one shape of cell, either of which can decide the sign of a change. Every method here puts undoped anatase, brookite and α-PbO₂-type TiO₂ below rutile, though all three are measured to lie above it."], "members": [{"member": "Mo", "note": "As the cell repeats, its added In and Mo atoms form endless rows of sites under 4.7 Å apart. ", "r²SCAN+rVV10": -49.9, "PBEsol": -40.5, "LDA": -49.0, "HSE06": -32.4}, {"member": "W", "note": "As the cell repeats, its added In and W atoms form endless rows of sites under 4.7 Å apart. ", "r²SCAN+rVV10": -47.2, "PBEsol": -38.6, "LDA": -46.0, "HSE06": -30.7}], "agreement": {"margin": 1.5, "all methods": {"on_each_member's_sign": {"agree": 2, "disagree": 0}, "on_each_pair's_order": {"agree": 1, "disagree": 0}}, "PBEsol against r²SCAN+rVV10": {"on_each_member's_sign": {"agree": 2, "disagree": 0}, "on_each_pair's_order": {"agree": 1, "disagree": 0}, "mean_difference": 9.0, "mean_absolute_difference_as_percent_of_the_mean_size": 18.5, "mean_absolute_difference_in_changes_between_members_as_percent_of_their_mean_size": 29.6}, "LDA against r²SCAN+rVV10": {"on_each_member's_sign": {"agree": 2, "disagree": 0}, "on_each_pair's_order": {"agree": 1, "disagree": 0}, "mean_difference": 1.05, "mean_absolute_difference_as_percent_of_the_mean_size": 2.2, "mean_absolute_difference_in_changes_between_members_as_percent_of_their_mean_size": 11.1}, "HSE06 against r²SCAN+rVV10": {"on_each_member's_sign": {"agree": 2, "disagree": 0}, "on_each_pair's_order": {"agree": 1, "disagree": 0}, "mean_difference": 17.0, "mean_absolute_difference_as_percent_of_the_mean_size": 35.0, "mean_absolute_difference_in_changes_between_members_as_percent_of_their_mean_size": 37.0}}}]}